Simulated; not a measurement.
{"formula": "C22H18Br2N2O8", "space_group": "C2/m", "property": "refractive index and optical absorption", "method": {"name": "r²SCAN+rVV10 by independent particles, moved to HSE06's gap, without excitons, local fields, phonons or spin–orbit coupling", "program": "dft", "known_error": "In our tests on three crystals of molecules or rare-gas atoms the refractive index was 6 to 9% too high, partly because their relaxed cells are denser than the measured ones."}, "notes": ["Local fields, which are strong in a molecule or a molecular ion, would lower the index most along its bonds, and can halve the birefringence, though they hardly changed a carbonate's.", "The onsets rest on HSE06's gap, which is too narrow in such crystals, and leave out excitons, which lower a real edge and so take back much of that error, or reverse it. In our two tests, that gap lay 0.3 and 0.4 eV above the measured edge of absorption.", "Coordinates of k are in the reciprocal axes of the conventional cell.", "The remaining notes are on the crystal's structure and ground state.", "In a crystal of molecules, the gap in r²SCAN+rVV10 was typically 35 to 45% narrower than by G₀W₀ in our tests."], "values": {"refractive_index_at_long_wavelengths": 1.79, "electronic_permittivity": 3.21, "refractive_index_at_589_nm": 1.84, "refractive_index_at_589_nm_by_polarisation": {"at 27° from c": 1.53, "along b": 1.93, "at 29° from a": 2.03}, "birefringence_at_long_wavelengths": 0.439, "birefringence_at_589_nm": 0.494, "abbe_number": 21, "onset_of_direct_absorption_at_1_per_μm_eV": 3.88, "onset_above_band_gap_eV": 0.57, "onset_of_direct_absorption_at_10_per_μm_eV": 3.94, "direct_absorption_at_589_nm_per_μm": 0, "efficiency_of_an_ideal_solar_cell_0.5_μm_thick_by_direct_absorption_percent": 0.4}, "structure": {"cell": {"a": 29.903, "b": 9.319, "c": 3.782, "beta": 91.31}, "sites": [["C", "4g", 0, 0.1453, 0], ["C", "4i", 0.2718, 0, 0.7893], ["C", "4i", 0.3567, 0, 0.0785], ["C", "8j", 0.036, 0.0758, 0.1655], ["C", "8j", 0.0702, 0.1768, 0.3318], ["C", "8j", 0.1641, 0.3701, 0.9952], ["C", "8j", 0.2071, 0.37, 0.1428], ["H", "4g", 0, 0.2611, 0], ["H", "4i", 0.104, 0, 0.5138], ["H", "4i", 0.4249, 0, 0.0357], ["H", "8j", 0.0912, 0.4105, 0.6087], ["H", "8j", 0.1475, 0.2696, 0.9338], ["H", "8j", 0.2235, 0.2692, 0.204], ["O", "8j", 0.0643, 0.308, 0.2952], ["O", "8j", 0.1037, 0.1271, 0.5097], ["N", "4i", 0.4018, 0, 0.231], ["Br", "4i", 0.212, 0, 0.6088]], "relaxed_in": "r²SCAN+rVV10", "starting_structure": "a measured one from the Crystallography Open Database"}, "ground_state": {"method": "r²SCAN+rVV10", "program": "dft", "energy_above_hull_meV_per_atom": 214, "magnetic_order": "none"}, "notes_on_the_results": {"notes": ["Every transition is moved up by 0.77 eV, which makes the least direct gap 3.32 eV, as in HSE06. That is also its band gap.", "The transition across r²SCAN+rVV10's least direct gap, at the zone-boundary point k = (0.5, 0.5, 0), is forbidden or nearly so: its Kane energy 2|p|²/m is under 0.01 eV. The first transition at that point whose mean Kane energy is 1 eV or more lies 1.38 eV higher.", "Direct absorption that is under 1 per μm, but can still matter in a thick piece, begins at the least direct gap of 3.32 eV.", "Some polarisation reaches 1 per μm at 3.88 eV, and at 4.66 eV all of them do, a spread of 0.78 eV. The first polarisation lies at 46° from a and the last at 15° from c, 61° apart.", "Up to 10 eV, the mean ε₂, smoothed by 0.1 eV, has 7 peaks, of which the lowest in energy and the most prominent are 0.67 at 4.0 eV, 3.0 at 4.7 eV, 6.5 at 5.6 eV and 2.7 at 9.5 eV."]}, "run_times": {"this_property": ["HSE06 single point with band energies (52 atoms, 18 k-points, bands at 4 k-points): 36 s on 16 vCPUs (Intel Xeon).", "r²SCAN+rVV10 single point with independent-particle optics (52 atoms, 30 k-points, 216 bands, k·p interpolation between the k-points): 62 s on 16 vCPUs (Intel Xeon).", "r²SCAN+rVV10 single point with independent-particle optics (52 atoms, 30 k-points, 1 k-point for the optics, 74 empty bands): 36 s on 16 vCPUs (Intel Xeon).", "Together these used 36 vCPU-minutes."]}}